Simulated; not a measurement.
{"formula": "Ca2Rh2In", "space_group": "Immm", "property": "optical response and colour of a metal", "method": {"name": "r²SCAN", "program": "dft", "known_error": "In our tests on 21 metals, its reflectance near 633 nm missed the measured one by 4 percentage points in the median, but by 19 to 28 in copper, TiN and AuAl₂, and in an earlier test by 38 in VN."}, "notes": ["The spectrum is that of independent particles, without local fields or spin–orbit coupling. The free electrons' damping isn't calculated, but taken as 0.1 eV. The transitions between bands are smeared by 0.1 eV, and their lifetimes, which would smooth peaks and dips, are left out.", "A reflectance is a flat surface's at normal incidence, and the colour is that of its mirror reflection in daylight. They and ε are means over polarisations. The film is free-standing and has that mean ε, and the sunlight is AM1.5G. The sphere is far smaller than the wavelength, and a value for a range is a mean over photon energy. The dip is the lowest clear local minimum from 390 to 750 nm, and its place is only rough.", "The lowest plasmon is taken as the first energy at which ε₁ rises through zero with an ε₂ under 2, or under 5 if that zero is sharp. The strongest peak of energy loss can lie far higher. Over 8 eV ε₁ often grazes zero, so the plasmon can be many eV wide, and another zero could have counted. Its energy hasn't been tested against measurement."], "values": {"unscreened_plasma_energy_of_free_electrons_eV": 4.08, "least_unscreened_plasma_energy_over_polarisations_eV": 3.33, "polarisation_of_plasmon_and_onset": "along a", "lowest_plasmon_eV": 10.96, "interband_onset_eV": null, "reflectance_percent": {"450 nm": 49, "550 nm": 49, "633 nm": 51, "650 nm": 51}, "permittivity_at_633_nm": {"ε1": -0.81, "ε2": 14}, "dip_in_reflectance": {"wavelength_nm": 400, "reflectance_percent": 48}, "interband_ε2": {"0.5 eV": 35, "0.75 eV": 31, "1 eV": 22, "1.25 eV": 25, "1.5 eV": 19, "2 eV": 13, "3 eV": 11, "5 eV": 3.6}, "plasmonic_quality_−ε1/ε2_at_633_nm": 0.06, "colour_CIELAB": {"L*": 76, "a*": 0, "b*": 0, "C*": 0}, "sunlight_absorbed_by_an_opaque_piece_percent": 45, "daylight_through_a_10_nm_film_percent": 32, "width_of_hyperbolic_range_eV": 0.0, "absorption_of_a_small_sphere_in_water_um2_per_um3": {"400 to 700 nm": 18, "700 to 1350 nm": 6.4}, "mean_interband_ε2_from_800_to_2500_nm": 26}, "structure": {"cell": {"a": 4.248, "b": 5.875, "c": 8.786}, "sites": [["Ca", "4i", 0, 0, 0.296], ["Rh", "4g", 0, 0.2809, 0], ["In", "2b", 0, 0.5, 0.5]], "relaxed_in": "r²SCAN", "starting_structure": "a calculated one from the Open Quantum Materials Database"}, "ground_state": {"method": "r²SCAN", "program": "dft", "energy_above_hull_meV_per_atom": 0, "magnetic_order": "none"}, "notes_on_the_results": {"notes": ["The free electrons' plasma energy is 4.08 eV (4.4 along a, 4.4 along b and 3.3 along c). The plasmon is given for light polarised along a, where the crystal conducts best. That polarisation's ε₁ first rises through zero at 1.10 eV, but with an ε₂ of 27 that is too damped to count as a plasmon. The lowest zero that is sharp, or has little loss, is the plasmon at 10.96 eV.", "Up to 8 eV, the mean ε₂ of the transitions between bands has a local peak of 3.6 at 6.9 eV. For light polarised along a, the ε₂ of the transitions between bands is already over 1 at 0.3 eV, the lowest energy that is looked at, so no onset is given. A clear window, in which it stays under 1 just above the plasmon, is looked for only where the plasmon lies under 5 eV.", "At 633 nm, by axis, ε is −8.5 + 14i along a, −1.2 + 16i along b and 7.3 + 11i along c. Depending on the polarisation, it reflects 63% along a, 52% along b and 38% along c, a contrast of 25 points.", "The absorption of a small sphere of it in water has no strong, clear peak between 0.5 and 5 eV, but rises to 117 μm² per μm³ by 5 eV. The sphere's plasmon needs ε₁ near −3.5 and a small ε₂.", "From 0.97 eV to 3.44 eV, ε₁ is negative for one polarisation and positive for another, and that is the widest of several such stretches. But to count as hyperbolic it has to be larger in size than ε₂ in both, and no such range is 0.05 eV wide. Within that stretch it comes nearest at 1.83 eV, where ε is −11 + 15i along a, −1.3 + 18i along b and 7.1 + 10i along c."]}, "run_times": {"this_property": ["r²SCAN single point with independent-particle optics (5 atoms, 576 k-points, 52 empty bands): 18 min on 4 vCPUs (AMD EPYC)."]}}